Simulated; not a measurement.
{"formula": "BaCo2In9", "space_group": "P6/mmm", "property": "plasma frequency and Fermi velocity", "method": {"name": "r²SCAN", "program": "The DFT code and BoltzTraP2 26.3.1", "known_error": "In our tests on 28 metals, its plasma frequencies missed the measured ones by 13% in the median and were mostly too high, most of all in the magnets Fe and FeSn, at 1.7 and 2.6 times the measured."}, "notes": ["BoltzTraP2 interpolated the bands from 80 irreducible k-points. The sums over the Fermi surface are at 300 K, without spin–orbit coupling. The plasma frequency is Drude's, unscreened. All electrons are taken to have one mean free path λ, which isn't calculated. Correlations that make electrons heavier are left out.", "The remaining notes are on the crystal's structure and ground state.", "r²SCAN puts the magnetic metals Cr, Fe and Co too low in energy beside many of their compounds, so one that has been made can seem unstable, most of all where that element is among its competing phases."], "structure": {"cell": {"a": 8.693, "c": 4.307}, "sites": [["Ba", "1a", 0, 0, 0], ["Co", "2c", "1/3", "2/3", 0], ["In", "3f", 0.5, 0, 0], ["In", "6m", 0.2105, 0.421, 0.5]], "relaxed_in": "r²SCAN", "starting_structure": "a calculated one, made by putting other elements into a structure from the Materials Project or the Crystallography Open Database and relaxing it with the learned potential PET-OMat"}, "values": {"plasma_frequency_eV": 2.85, "rms_fermi_velocity_1e5_m_per_s": 6.43, "resistivity_times_mean_free_path_1e-16_ohm_m2": 40.3, "lowest_plasma_frequency_eV": 2.64, "highest_plasma_frequency_eV": 3.22, "resistivity_times_mean_free_path_along_best_axis_1e-16_ohm_m2": 31.5, "resistivity_times_mean_free_path_along_worst_axis_1e-16_ohm_m2": 46.7}, "ground_state": {"method": "r²SCAN", "program": "dft", "energy_above_hull_meV_per_atom": 15, "magnetic_order": "none"}, "notes_on_the_results": {"notes": ["The plasma frequency is 2.64 eV in the ab plane and 3.22 along c, with a root mean square of 2.85. On their own k-mesh, these sums have 0.18 states per eV and atom at the Fermi level.", "The resistivity times λ is 46.7 × 10⁻¹⁶ Ω m² in the ab plane and 31.5 along c, with a harmonic mean of 40.3."]}, "run_times": {"this_property": ["r²SCAN single point with band energies (12 atoms, 225 k-points, bands at 36 k-points): 25 s on 4 vCPUs (AMD EPYC).", "r²SCAN single point with band energies, 2 runs (12 atoms, 225 k-points): 11 s (bands at 80 k-points) and 25 s (bands at 320 k-points) on 16 vCPUs (AMD EPYC).", "BoltzTraP2, band interpolation and Boltzmann transport, 2 runs (12 atoms, 7 bands): 5 s (36 irreducible k-points) and 7 s (80 irreducible k-points) on 4 vCPUs (AMD EPYC).", "Together these used 12 vCPU-minutes."]}}